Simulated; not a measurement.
{"formula": "Li6Ir2Ge", "space_group": "R-3m", "property": "plasma frequency and Fermi velocity", "method": {"name": "r²SCAN", "program": "The DFT code and BoltzTraP2 26.3.1", "known_error": "In our tests on 28 metals, its plasma frequencies missed the measured ones by 13% in the median and were mostly too high, most of all in the magnets Fe and FeSn, at 1.7 and 2.6 times the measured."}, "notes": ["BoltzTraP2 interpolated the bands from 226 irreducible k-points. The sums over the Fermi surface are at 300 K, without spin–orbit coupling. The plasma frequency is Drude's, unscreened. All electrons are taken to have one mean free path λ, which isn't calculated. Correlations that make electrons heavier are left out."], "values": {"plasma_frequency_eV": 5.34, "rms_fermi_velocity_1e5_m_per_s": 6.29, "resistivity_times_mean_free_path_1e-16_ohm_m2": 11.5, "lowest_plasma_frequency_eV": 2.7, "highest_plasma_frequency_eV": 8.43, "resistivity_times_mean_free_path_along_best_axis_1e-16_ohm_m2": 4.81, "resistivity_times_mean_free_path_along_worst_axis_1e-16_ohm_m2": 38.0}, "structure": {"cell": {"a": 7.515, "c": 7.374}, "sites": [["Li", "18f", 0.328, 0, 0], ["Ir", "6c", 0, 0, 0.1704], ["Ge", "3b", 0, 0, 0.5]], "relaxed_in": "r²SCAN", "starting_structure": "a calculated one from the Alexandria database"}, "ground_state": {"method": "r²SCAN", "program": "dft", "energy_above_hull_meV_per_atom": 67, "magnetic_order": "none"}, "notes_on_the_results": {"notes": ["The plasma frequency is 2.70 eV in the ab plane and 8.43 along c, with a root mean square of 5.34. On their own k-mesh, these sums have 0.37 states per eV and atom at the Fermi level.", "The resistivity times λ is 38.0 × 10⁻¹⁶ Ω m² in the ab plane and 4.81 along c, with a harmonic mean of 11.5."]}, "run_times": {"this_property": ["r²SCAN single point with band energies (9 atoms, 432 k-points, bands at 72 k-points): 7 s on 4 vCPUs (AMD EPYC).", "r²SCAN single point with band energies, 2 runs (9 atoms, 432 k-points): 4 s (bands at 226 k-points) and 8 s (bands at 320 k-points) on 16 vCPUs.", "BoltzTraP2, band interpolation and Boltzmann transport, 2 runs (9 atoms, 3 bands): 6 s (72 irreducible k-points) and 6 s (226 irreducible k-points) on 4 vCPUs (AMD EPYC).", "Together these used 4.5 vCPU-minutes."]}}